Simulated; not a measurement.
{"formula": "KSn", "space_group": "I4_1/acd", "property": "orbital make-up of the electronic states", "method": {"name": "r²SCAN, with Löwdin's projections of the states", "program": "our DFT code", "known_error": "In our tests on 61 crystals, our DFT code and VASP agreed within 0.05 eV on a centre and 1 point on a share nine times in ten, but another choice of orbitals often changes a share by 10 to 60% of itself, and typically moves a centre by 0.1 eV, or by 0.3 for an early metal's d and 0.7 for a metal's p."}, "notes": ["Our DFT code projects the states on free atoms' orbitals, made orthogonal by Löwdin's method, and our own script averages over energy, so counts and shares are approximate.", "A shell's centre is the mean energy of the middle 80% of its filled states, over all its element's atoms, and its marks are the means around their 10% and 90% points. Its count includes its share of the bonds, so a formally empty shell has one too.", "Energies are from the valence-band top, and states are counted down to −17 eV. A shell may have gaps between its marks, so its centre is a mean and needn't be a level. Weight in a distant band can pull a mark far out, and the centre too.", "The shares of the highest filled and the lowest empty state are means over any states that are degenerate with them. Those within 0.3 eV can differ, since a flatter band nearby can outweigh that state.", "These states are calculated without spin–orbit coupling, which would split Sn 5p."], "caution": "Some of these results are doubtful; see the notes after them.", "structure": {"origin_choice": 2, "cell": {"a": 11.439, "c": 18.75}, "sites": [["K", "16e", 0.1367, 0, 0.25], ["K", "16f", 0.123, 0.373, 0.125], ["Sn", "32g", 0.0656, 0.1381, 0.4307]], "relaxed_in": "r²SCAN", "starting_structure": "a measured one from the Crystallography Open Database"}, "values": {"filled_shells": {"K 3p": {"electrons_per_atom": 6.0, "centre_eV": -15.17, "lower_mark_eV": -15.3, "upper_mark_eV": -15.0}, "Sn 5s": {"electrons_per_atom": 1.6, "centre_eV": -6.23, "lower_mark_eV": -9.3, "upper_mark_eV": -3.3}, "Sn 5p": {"electrons_per_atom": 3.0, "centre_eV": -1.42, "lower_mark_eV": -5.6, "upper_mark_eV": -0.4}}, "shares_within_0.3_eV_of_the_valence_band_top_percent": {"Sn 5p": 92, "Sn 5s": 3, "the rest": 5}, "shares_within_0.3_eV_of_the_conduction_band_bottom_percent": {"Sn 5p": 49, "Sn 5s": 10, "the rest": 41}, "shares_of_the_highest_filled_state_percent": {"Sn 5p": 96, "Sn 5s": 1, "the rest": 3}, "shares_of_the_lowest_empty_state_percent": {"Sn 5p": 30, "Sn 5s": 16, "the rest": 54}}, "ground_state": {"method": "r²SCAN", "program": "our DFT code", "energy_above_hull_meV_per_atom": 0, "magnetic_order": "none"}, "notes_on_the_results": {"notes": ["The highest energy at which K 3p holds most of the states is −15.03 eV, and the next band begins 5.60 eV above that.", "The rest of the states lies in shells that aren't named, such as most elements' outer s, or in no orbital, as between the atoms. At the conduction-band bottom it is so large that the named shells are a poor description. Most metals' empty p shells aren't projected on, so their neighbours' counts and shares take in part of that weight.", "The remaining notes are on the crystal's structure and ground state.", "At its size, the gap in r²SCAN is typically 20 to 40% too narrow, by our tests, and can be under half the real one."]}, "run_times": {"this_property": ["Our DFT code, r²SCAN single point with density of states (32 atoms, 3×3×3 k-mesh, 6×6×6 k-mesh for the density of states): 1.7 min on 16 vCPUs (AMD EPYC)."]}}